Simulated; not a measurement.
{"formula": "Y6SbO12", "space_group": "R-3", "property": "Bader charges", "method": {"name": "r²SCAN, with Bader's analysis of the density", "program": "our DFT code", "known_error": "In our tests on over 100 crystals, our DFT code's and VASP's mean charges of an element differed by 0.01 e in the median, and by about 0.3 e at most, in perchlorates, where our DFT code's match a calculation with all the electrons."}, "notes": ["A Bader charge is not an oxidation state: in a salt it's usually smaller, and in an alloy it also counts how the atoms share the space.", "Our own script averages the atoms' charges, and gives any maximum of the density on a bond between two like atoms of a non-metal or metalloid to those atoms.", "Electrons between the atoms, as in an electride, count as an atom's unless the density has a maximum there.", "The values leave out spin–orbit coupling.", "The remaining notes are on the crystal's structure and ground state.", "Without a U, r²SCAN can turn an insulating oxide or halide with moments into a metal.", "r²SCAN can give a metal moments that are too large, or that the real one lacks, and can choose the wrong order."], "structure": {"cell": {"a": 9.8, "c": 9.296}, "sites": [["Y", "18f", 0.0485, 0.259, 0.6501], ["Sb", "3a", 0, 0, 0], ["O", "18f", 0.0359, 0.2234, 0.4009], ["O", "18f", 0.0418, 0.1926, 0.8895]], "relaxed_in": "r²SCAN", "starting_structure": "a calculated one from the Alexandria database"}, "values": {"mean_charges_e": {"Y": 2.24, "Sb": 3.04, "O": -1.37}, "mean_basin_volumes_Å3": {"Y": 12.4, "Sb": 9.2, "O": 14.5}}, "ground_state": {"method": "r²SCAN", "program": "our DFT code", "energy_above_hull_meV_per_atom": 27, "magnetic_order": "ferromagnetic"}, "notes_on_the_results": {"notes": ["The remaining notes are on the crystal's structure and ground state.", "The ground state's Fermi level lies about 0.1 eV below a gap of about 4.3 eV, with 1 hole between them for every 19 atoms."]}, "run_times": {"this_property": ["Our DFT code, r²SCAN single point with Bader charges (19 atoms, 325 k-points, spin-polarised): 37 s on 16 vCPUs (AMD EPYC)."]}}